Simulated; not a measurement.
{"formula": "As2O3", "space_group": "P2_1/c", "property": "band gap under pressure", "method": {"name": "r²SCAN+rVV10, from cells of slightly less and more volume with the shape and atoms relaxed, at 0 K", "program": "dft", "known_error": "In our tests of r²SCAN on nine mostly stiff crystals without moments, the gap's dE/d ln V was on average 1.0 eV from the measured one and its dE/dP 7 meV per GPa, though a soft crystal's error per GPa can be many times that."}, "notes": ["Its molecules, chains or layers are only weakly bound to one another, so the modulus, and any slope per GPa, is rough.", "The remaining notes are on the crystal's structure and ground state.", "The gap in r²SCAN+rVV10 is typically 20 to 30% too narrow, by our tests."], "structure": {"cell": {"a": 4.525, "b": 12.844, "c": 6.68, "beta": 127.92}, "sites": [["As", "4e", 0.1551, 0.1481, 0.1493], ["As", "4e", 0.2852, 0.099, 0.7413], ["O", "4e", -0.0006, 0.5997, 0.6564], ["O", "4e", 0.1408, 0.2176, 0.5678], ["O", "4e", 0.3129, 0.6399, 0.4491]], "relaxed_in": "r²SCAN+rVV10", "starting_structure": "a measured one from the Crystallography Open Database"}, "values": {"gap_slope_with_pressure_meV_per_GPa": -81.3, "gap_slope_with_log_volume_eV": 1.77, "least_direct_gap_slope_with_log_volume_eV": 2.03, "hydrostatic_bulk_modulus_GPa": 21.7}, "measured": ["The measured bulk modulus is 21 ± 1.1 GPa, by x-ray diffraction under pressure, on a powder (Guńka et al., 2021).", "A bulk modulus that is fitted to volumes under pressure depends on how fast the fit lets it rise with pressure, and can be off by several per cent. At room temperature it also tends to lie below its value at 0 K."], "ground_state": {"method": "r²SCAN+rVV10", "program": "dft", "energy_above_hull_meV_per_atom": 0, "band_gap_eV": 4.2, "magnetic_order": "none"}, "notes_on_the_results": {"notes": ["With 2% less and more volume (steps of 0.02 in ln V), and the shape and atoms relaxed, the pressure changes by +0.47 and −0.40 GPa, which is a bulk modulus of 21.7 GPa. Each 1% of volume changes a by 0.22%, b by 0.38% and c by 0.36%, and the angles too.", "The r²SCAN+rVV10 gap changes by −35 meV when squeezed and by +36 meV when stretched, so dE/d ln V is 1.77 eV and dE/dP is −81.3 meV per GPa.", "The least direct gap changes by −42 meV when squeezed and by +40 meV when stretched, so its dE/d ln V is 2.03 eV and its dE/dP is −93.5 meV per GPa."]}, "run_times": {"this_property": ["r²SCAN+rVV10 relaxation in a fixed cell, 9 runs (20 atoms, 120 k-points): from 13 s (2 steps) to 34 s (7 steps) on 16 vCPUs (AMD EPYC), summing to 3.2 min.", "r²SCAN+rVV10 single point with band energies, 3 runs (20 atoms, 30 k-points, bands at 33 k-points): 8 to 11 s each on 16 vCPUs (AMD EPYC), summing to 29 s.", "Together these used 59 vCPU-minutes."]}}